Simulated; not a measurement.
{"material": "amorphous SiO₂/largely crystalline HfO₂ with an oxide layer of 75% Ho and 25% Ge", "family": "dipole layers between amorphous silica and largely crystalline hafnia", "design": {"dopant": "Ho", "codopant": "Ge", "share": 25}, "added_cations_1e14_per_cm2": {"Ge": 1.81, "Ho": 5.44}, "method": "Learned potentials made this structure. NEP89 quenched the two films, and PET-MAD relaxed them, and then, with every mass set to 25 u, melted the middle of the stack at 5000 K, held it at 3200 K for 4.5 ps, cooled it to 1400 K in 9 ps and then to 100 K, and relaxed it. r²SCAN in our DFT code at 500 eV (PAW, Γ point, dipole correction) then relaxed it for up to 12 steps, towards 0.12 eV/Å. Atoms tagged 0 stayed where the potentials put them, and those tagged 2 moved as one body. The undoped stacks' and crystalline oxides' values were calculated beforehand in our DFT code, with the same PAW files. A threshold shift is the vacuum step of a blank, which is the same stack with a layer of HfO₂, less this stack's. The learned potential is poor for open 4f shells, so it melted Y in place of Ho, and only the DFT relaxation tells the two apart. There Ho is trivalent, with its 4f electrons held in the core, so their levels are left out of the gap.", "check_against_measurements": "This method missed its check: for six elements, differences between mean shifts were 0.32 V off, where 0.25 was allowed and predicting no change gives 0.44. That supports a large change's direction, and not its size. The other quantities are unchecked. No measured shift was compared for Ge. No measured shift was compared for Ho.", "limits": "There is no silicon channel, gate metal or fixed charge, and the layer was put at the interface by hand. The potentials have no explicit long-range electrostatics. PET-MAD's energies favour large dipoles more than r²SCAN's do, so it probably exaggerates differences between layers. The slab's free faces can set its gap. The melt's height is fixed by an assumed volume for each oxide, which the added thickness mostly repeats.", "note": "This is one small glass. Its step scatters from glass to glass by 0.6 to 1.2 V, depending on the layer, so only the mean of many is a prediction. A state's shares are as our DFT code divides it among the atoms, and another division would give other shares.", "caution": "Some of these results are doubtful; see the notes after them.", "zero_of_the_shifts": "The blank only adds HfO₂ to HfO₂, which should shift nothing, yet its vacuum step lies 0.26 ± 0.05 V from that of the stack with no layer, for an unknown cause. So the zero of these shifts is unsure by about that much, and those from the blank were mostly more negative than the measured ones.", "threshold_shift_of_all_cells_V": {"mean": -0.332, "standard_error": 0.077, "cells": 127, "mean_from_the_stack_with_no_layer": -0.067}, "r2SCAN": {"vacuum_step_hafnia_less_silica_eV": -0.342, "slab_gap_eV": 3.738, "highest_filled_state_shares": {"O": 0.93, "Si": 0.0, "Hf": 0.06, "Ho": 0.01, "Ge": 0.0}, "lowest_empty_state_shares": {"O": 0.48, "Si": 0.0, "Hf": 0.52, "Ho": 0.0, "Ge": 0.0}, "threshold_shift_V": -1.318, "largest_force_left_eV_per_angstrom": 0.071, "dopants": {"Ge": {"effective_coordination_number": 3.93, "oxygen_bond_angstrom": 1.756, "share_of_its_oxygens_on_Si": 0.0, "share_of_its_oxygens_on_Hf": 0.62}, "Ho": {"effective_coordination_number": 5.17, "oxygen_bond_angstrom": 2.253, "share_of_its_oxygens_on_Si": 0.26, "share_of_its_oxygens_on_Hf": 0.74}}, "Si_O_Si_bridges": 45, "oxygens_on_one_Si": 6, "O_O_bonds": 0}, "structure_from_the_learned_potentials": {"cell_angstrom": [10.5, 10.5, 29.0], "elements": "O O O O O O Si O O O O Si O Si O O O O O O Si Si O O O Si O O Si Si O O Si O O O Si Si O O O Si O Si O Si O O O O O Si Si Si O O Si Si O Si O Si O Si O O O Si O O O Si O Hf Hf O O Hf O Hf Hf O O Hf O O Hf O O O O O Hf Hf Hf O O O O O O Hf O Hf O O O Hf O Hf O Hf Hf Hf O O Hf O O O O O O Hf O O O O O O O O Hf O O O Hf Hf O O Hf Hf O O O O O Ho O Ho O O O O Ho O Ge O Ho Ho Ho O O Ge O", "tags": "011100101001001010101011100101000010110010110100011001110010010011011101122211221122222221111111222122221222111221111121211112221121122121222111111111111111111111111", "positions_angstrom": [[5.513, 0.102, 5.464], [9.856, 8.807, 10.866], [10.305, 6.383, 11.98], [6.202, 7.048, 10.303], [1.048, 9.253, 6.227], [4.401, 6.578, 8.352], [4.335, 3.298, 9.556], [0.268, 1.223, 5.423], [2.607, 0.227, 13.137], [9.171, 1.807, 7.409], [7.974, 6.078, 5.294], [5.538, 4.036, 12.103], [6.774, 4.021, 6.273], [9.333, 6.546, 8.036], [9.698, 0.649, 9.762], [2.059, 8.61, 8.541], [8.224, 0.174, 11.856], [5.366, 3.629, 8.354], [9.248, 6.602, 9.641], [2.837, 3.448, 8.914], [5.135, 7.675, 9.289], [8.251, 4.642, 6.073], [4.687, 4.104, 13.484], [6.619, 5.234, 12.156], [6.341, 2.645, 11.702], [6.03, 10.327, 8.478], [4.247, 4.987, 6.31], [6.462, 0.366, 9.928], [10.263, 1.562, 8.561], [2.49, 8.588, 10.088], [8.074, 7.434, 7.482], [4.642, 2.486, 6.055], [9.298, 1.867, 5.789], [9.106, 3.44, 5.351], [0.263, 0.383, 12.234], [2.879, 0.58, 5.963], [5.738, 1.257, 11.087], [1.369, 6.028, 11.756], [4.71, 0.629, 7.937], [7.489, 8.835, 5.368], [8.956, 2.693, 16.448], [4.408, 0.924, 6.347], [1.953, 7.345, 10.971], [1.833, 0.639, 11.766], [7.22, 0.104, 7.424], [6.486, 6.833, 11.898], [5.75, 8.758, 8.241], [9.016, 5.047, 7.462], [2.831, 7.26, 6.407], [1.92, 2.2, 11.262], [2.114, 10.071, 10.612], [1.318, 0.357, 6.343], [1.547, 7.996, 7.134], [1.624, 3.325, 10.044], [5.473, 7.504, 12.924], [1.478, 4.738, 10.778], [7.268, 7.373, 6.048], [4.265, 6.544, 6.73], [8.027, 7.394, 12.069], [5.257, 3.793, 6.742], [1.049, 0.831, 7.88], [7.272, 0.197, 13.16], [5.643, 7.14, 6.088], [7.098, 10.354, 5.812], [4.425, 1.816, 10.301], [4.098, 8.508, 10.215], [0.276, 7.023, 7.416], [9.609, 10.372, 11.157], [4.549, 4.315, 10.809], [0.278, 2.932, 9.263], [8.124, 0.929, 5.151], [9.335, 7.295, 11.095], [0.338, 8.434, 14.212], [0.463, 1.97, 23.419], [0.464, 7.225, 23.417], [5.716, 3.123, 23.84], [3.602, 2.045, 15.488], [0.404, 0.426, 19.63], [9.217, 8.374, 23.842], [9.214, 9.81, 22.313], [8.776, 8.573, 18.414], [6.886, 7.55, 19.298], [2.209, 8.372, 23.843], [7.463, 7.226, 23.422], [7.463, 0.721, 21.832], [3.963, 0.72, 21.83], [2.214, 4.559, 22.32], [5.714, 8.374, 23.849], [9.214, 5.932, 23.79], [3.686, 3.051, 18.602], [2.236, 9.712, 15.933], [9.086, 6.601, 18.389], [5.597, 3.634, 18.304], [1.601, 6.786, 15.081], [7.602, 1.011, 19.788], [7.659, 10.377, 18.192], [7.467, 3.447, 22.026], [3.964, 5.972, 21.835], [0.467, 5.963, 21.837], [7.47, 9.344, 14.037], [0.465, 3.438, 22.028], [3.963, 7.223, 23.421], [5.711, 0.683, 23.787], [2.213, 9.808, 22.312], [3.686, 7.677, 18.723], [0.464, 8.687, 22.019], [2.216, 5.93, 23.792], [5.715, 4.563, 22.316], [10.061, 6.23, 15.27], [5.05, 7.756, 20.056], [5.715, 0.223, 12.394], [5.713, 9.811, 22.318], [9.217, 4.561, 22.319], [7.707, 5.667, 19.643], [0.933, 2.032, 14.906], [9.299, 4.588, 20.263], [2.28, 8.988, 17.865], [9.115, 9.855, 20.205], [2.212, 3.12, 23.848], [3.568, 7.468, 14.815], [3.964, 3.446, 22.031], [2.44, 5.003, 15.675], [2.004, 4.703, 20.126], [3.685, 1.342, 19.711], [7.43, 1.434, 14.107], [9.213, 0.68, 23.786], [3.965, 8.694, 22.032], [0.463, 0.713, 21.834], [5.791, 4.941, 20.058], [9.38, 1.934, 19.751], [7.463, 5.973, 21.838], [1.752, 7.198, 17.069], [0.964, 10.274, 14.586], [9.214, 3.122, 23.845], [5.712, 5.932, 23.79], [5.812, 1.969, 19.737], [7.464, 1.977, 23.415], [0.483, 3.543, 19.635], [7.463, 8.694, 22.031], [2.212, 0.678, 23.784], [3.963, 1.973, 23.416], [8.637, 7.644, 14.764], [4.818, 5.076, 17.102], [8.434, 8.576, 16.46], [1.789, 1.978, 20.09], [9.856, 0.214, 15.713], [0.714, 1.444, 17.861], [7.56, 0.476, 16.038], [5.961, 2.002, 17.006], [4.425, 9.23, 13.931], [5.316, 10.24, 15.629], [0.576, 4.298, 17.812], [2.284, 9.98, 19.96], [1.948, 5.676, 13.203], [9.211, 4.911, 16.812], [7.242, 6.333, 15.128], [10.424, 1.81, 16.356], [0.296, 9.23, 18.349], [5.1, 5.838, 15.03], [2.68, 5.246, 17.97], [2.594, 3.412, 14.294], [3.745, 0.27, 17.938], [5.524, 9.647, 20.253], [4.526, 1.062, 16.518], [7.482, 4.417, 18.1]]}, "structure_after_r2SCAN": {"cell_angstrom": [10.5, 10.5, 29.0], "elements": "O O O O O O Si O O O O Si O Si O O O O O O Si Si O O O Si O O Si Si O O Si O O O Si Si O O O Si O Si O Si O O O O O Si Si Si O O Si Si O Si O Si O Si O O O Si O O O Si O Hf Hf O O Hf O Hf Hf O O Hf O O Hf O O O O O Hf Hf Hf O O O O O O Hf O Hf O O O Hf O Hf O Hf Hf Hf O O Hf O O O O O O Hf O O O O O O O O Hf O O O Hf Hf O O Hf Hf O O O O O Ho O Ho O O O O Ho O Ge O Ho Ho Ho O O Ge O", "tags": "011100101001001010101011100101000010110010110100011001110010010011011101122211221122222221111111222122221222111221111121211112221121122121222111111111111111111111111", "positions_angstrom": [[5.513, 0.102, 5.464], [9.914, 8.834, 10.871], [10.32, 6.398, 11.964], [6.225, 7.092, 10.28], [1.048, 9.253, 6.227], [4.401, 6.578, 8.352], [4.329, 3.332, 9.556], [0.268, 1.223, 5.423], [2.684, 0.28, 13.036], [9.171, 1.807, 7.409], [7.974, 6.078, 5.294], [5.574, 4.117, 12.054], [6.774, 4.021, 6.273], [9.333, 6.546, 8.036], [9.688, 0.626, 9.718], [2.059, 8.61, 8.541], [8.248, 0.213, 11.79], [5.366, 3.629, 8.354], [9.256, 6.631, 9.636], [2.837, 3.448, 8.914], [5.128, 7.686, 9.287], [8.251, 4.642, 6.073], [4.738, 4.227, 13.43], [6.668, 5.304, 12.1], [6.364, 2.728, 11.621], [6.03, 10.327, 8.478], [4.247, 4.987, 6.31], [6.459, 0.413, 9.904], [10.263, 1.562, 8.561], [2.498, 8.642, 10.078], [8.074, 7.434, 7.482], [4.642, 2.486, 6.055], [9.298, 1.867, 5.789], [9.106, 3.44, 5.351], [0.306, 0.458, 12.173], [2.879, 0.58, 5.963], [5.752, 1.33, 11.05], [1.385, 6.071, 11.706], [4.71, 0.629, 7.937], [7.489, 8.835, 5.368], [9.029, 2.91, 16.248], [4.408, 0.924, 6.347], [1.944, 7.414, 10.957], [1.877, 0.708, 11.702], [7.22, 0.104, 7.424], [6.52, 6.906, 11.876], [5.75, 8.758, 8.241], [9.016, 5.047, 7.462], [2.831, 7.26, 6.407], [1.934, 2.274, 11.231], [2.132, 10.147, 10.534], [1.318, 0.357, 6.343], [1.547, 7.996, 7.134], [1.609, 3.371, 10.014], [5.512, 7.594, 12.89], [1.459, 4.812, 10.685], [7.268, 7.373, 6.048], [4.265, 6.544, 6.73], [8.06, 7.467, 12.046], [5.257, 3.793, 6.742], [1.049, 0.831, 7.88], [7.294, 0.3, 13.087], [5.643, 7.14, 6.088], [7.098, 10.354, 5.812], [4.413, 1.854, 10.298], [4.103, 8.536, 10.206], [0.276, 7.023, 7.416], [9.646, 10.399, 11.138], [4.554, 4.379, 10.778], [0.264, 2.942, 9.248], [8.124, 0.929, 5.151], [9.369, 7.331, 11.086], [0.413, 8.584, 14.082], [0.523, 2.246, 23.215], [0.524, 7.501, 23.213], [5.776, 3.399, 23.636], [3.676, 2.171, 15.296], [0.463, 0.675, 19.42], [9.278, 8.65, 23.638], [9.275, 10.086, 22.109], [8.843, 8.793, 18.26], [6.949, 7.797, 19.125], [2.269, 8.648, 23.639], [7.523, 7.502, 23.218], [7.523, 0.996, 21.628], [4.023, 0.996, 21.626], [2.274, 4.835, 22.116], [5.774, 8.65, 23.645], [9.274, 6.208, 23.586], [3.745, 3.291, 18.398], [2.34, 9.863, 15.782], [9.137, 6.821, 18.203], [5.662, 3.86, 18.118], [1.648, 6.935, 15.0], [7.664, 1.256, 19.589], [7.721, 10.588, 18.023], [7.527, 3.723, 21.822], [4.024, 6.248, 21.631], [0.527, 6.239, 21.633], [7.486, 9.461, 13.962], [0.525, 3.713, 21.824], [4.023, 7.498, 23.217], [5.771, 0.958, 23.583], [2.273, 10.083, 22.108], [3.765, 7.9, 18.559], [0.524, 8.963, 21.815], [2.277, 6.206, 23.588], [5.775, 4.839, 22.112], [10.114, 6.397, 15.146], [5.113, 8.004, 19.895], [5.733, 0.309, 12.35], [5.773, 10.087, 22.114], [9.278, 4.837, 22.115], [7.75, 5.909, 19.442], [1.001, 2.193, 14.696], [9.348, 4.845, 20.063], [2.349, 9.193, 17.735], [9.176, 10.11, 20.011], [2.272, 3.395, 23.644], [3.61, 7.598, 14.711], [4.024, 3.721, 21.827], [2.476, 5.157, 15.588], [2.078, 4.954, 19.936], [3.744, 1.592, 19.523], [7.474, 1.574, 13.972], [9.273, 0.956, 23.582], [4.025, 8.97, 21.828], [0.523, 0.989, 21.63], [5.831, 5.191, 19.853], [9.438, 2.18, 19.53], [7.523, 6.249, 21.634], [1.808, 7.386, 16.946], [1.023, 10.411, 14.476], [9.274, 3.398, 23.641], [5.772, 6.208, 23.586], [5.874, 2.218, 19.54], [7.524, 2.252, 23.211], [0.539, 3.806, 19.48], [7.523, 8.97, 21.827], [2.272, 0.954, 23.58], [4.023, 2.248, 23.212], [8.677, 7.787, 14.654], [4.873, 5.305, 16.932], [8.506, 8.788, 16.309], [1.84, 2.223, 19.871], [9.898, 0.403, 15.54], [0.786, 1.622, 17.631], [7.625, 0.624, 15.901], [6.043, 2.197, 16.823], [4.456, 9.369, 13.89], [5.402, 10.385, 15.52], [0.643, 4.522, 17.649], [2.344, 10.224, 19.774], [2.016, 5.729, 13.122], [9.285, 5.087, 16.677], [7.298, 6.48, 15.025], [10.481, 2.01, 16.145], [0.36, 9.439, 18.181], [5.16, 6.009, 14.895], [2.762, 5.451, 17.831], [2.646, 3.593, 14.208], [3.807, 0.488, 17.774], [5.583, 9.902, 20.051], [4.614, 1.241, 16.358], [7.542, 4.627, 17.918]]}, "notes_on_the_results": {"known_limit": "Where our DFT code holds a lanthanide's 4f shell in the core, it uses pslibrary's PAW files with an added f projector. That projector was set by agreement with VASP, so a repeat in VASP isn't wholly independent. "}, "run_times": ["melt and quench of 2 cells with the learned potential PET-MAD, 64 runs (165 atoms): 2,125 to 6,753 s each on 4 vCPUs (AMD EPYC, Intel Xeon).", "r²SCAN relaxation in our DFT code, 128 runs (165 atoms): 125 to 867 s each on 16 vCPUs (AMD EPYC, Intel Xeon).", "HSE06 single point in our DFT code, 4 runs (165 atoms): 452 to 1,089 s each on 16 vCPUs (AMD EPYC, Intel Xeon)."]}